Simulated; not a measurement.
{"formula": "Ag2AuSnSe4", "space_group": "I-42m", "property": "electric field gradients and quadrupole couplings", "method": {"name": "r²SCAN+rVV10", "program": "dft", "known_error": "These runs use's own PAW data, which differ from the ground state's."}, "notes": ["The gradients are for atoms at rest. Vzz is the tensor's principal value of largest size. A coupling is the size of eQVzz/h, for the isotope's tabulated quadrupole moment Q (Stone, IAEA, INDC(NDS)-0833, 2021).", "Spin–orbit coupling is left out, which can move the gradients at and beside Au and Sn. In our tests it moved some heavy elements' by next to nothing, and Bi's in Bi₂Se₃ by over half."], "caution": "Some of these results are doubtful; see the notes after them.", "values": {"sites": {"Ag": {"Vzz_1e21_V_per_m2": -2.49, "asymmetry": 0.0}, "Au": {"Vzz_1e21_V_per_m2": 6.21, "asymmetry": 0.0, "Vzz_axis": "along c", "isotope": "197Au", "quadrupole_coupling_size_MHz": 82.1, "highest_NQR_line_MHz": 41.1}, "Sn": {"Vzz_1e21_V_per_m2": -0.16, "asymmetry": 0.0}, "Se": {"Vzz_1e21_V_per_m2": 22.8, "asymmetry": 0.5}}}, "structure": {"cell": {"a": 5.939, "c": 12.025}, "sites": [["Ag", "4d", 0, 0.5, 0.25], ["Au", "2a", 0, 0, 0], ["Sn", "2b", 0, 0, 0.5], ["Se", "8i", 0.2498, 0.2498, 0.1232]], "relaxed_in": "r²SCAN+rVV10", "starting_structure": "a calculated one from the Alexandria database"}, "ground_state": {"method": "r²SCAN+rVV10", "program": "dft", "energy_above_hull_meV_per_atom": 104, "magnetic_order": "none"}, "notes_on_the_results": {"notes": ["By Löwdin's projections in the DFT code, Au's d orbitals hold 9.70 electrons, and dxy + dx²−y² − (dxz + dyz)/2 − dz² is +0.01, with z along the axis of Vzz. These counts move charge from anions to cations, so they compare only between sites with like neighbours, and to about 0.03 electron. A positive imbalance makes Vzz more positive, but uneven p orbitals, which aren't counted, often outweigh it.", "The gradient at Au is less sure than the known error says. Those of linear gold(I) were 11 to 38% too small, and those of square-planar gold(III) up to 1.9 mm/s off, most of all where the measured one is near zero.", "At Ag, Sn and Se, a coarser mesh of k-points may change the gradient by up to a quarter, or by 0.04 × 10²¹ V/m² where it is small."]}, "run_times": {"this_property": ["r²SCAN+rVV10 single point with electric field gradients (8 atoms, 2,025 k-points): 3.1 min on 4 vCPUs (Intel Xeon).", "r²SCAN+rVV10 single point with electric field gradients on a coarser k-mesh as a check (8 atoms, 972 k-points): 82 s on 4 vCPUs (Intel Xeon).", "r²SCAN+rVV10 single point (8 atoms, 392 k-points): 39 s on 4 vCPUs (AMD EPYC).", "Together these used 21 vCPU-minutes."]}}